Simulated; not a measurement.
{"formula": "NaGeNbO5", "space_group": "P2_1/c", "property": "lattice thermal conductivity", "of": {"temperature_K": 600}, "method": {"name": "the phonons' Boltzmann equation with three-phonon, four-phonon and isotope scattering, and wave-like tunnelling between branches, on forces from r²SCAN", "program": "The DFT code, phono3py 4.13 and FourPhonon 1.3, with our own scripts for the force constants", "known_error": "In our test of r²SCAN near 300 K on 7 crystals with such strongly damped phonons, it was typically a factor of 1.4 from the measured value, and mostly too low."}, "notes": ["The conductivity is a mean over directions, for the perfect lattice as it is at 0 K, whether or not that survives to this temperature.", "The force constants were fitted to the forces in 70 randomly displaced supercells, with Born charges found by perturbation theory with r²SCAN.", "The strongest bonds set the cubic forces' share, which says little of a loosely held atom.", "The carriers' medians are weighted by the heat that each mode carries, and that of the free path needn't be the product of the other two. These medians follow whichever modes still carry the heat, so more scattering can raise them.", "Branches are counted from the lowest at each wavevector.", "The phonons' mesh has 175 wavevectors, and a listed mode's share of the heat is that of all its equivalent wavevectors together. The modes nearest Γ also stand for the longer waves that the mesh misses, so their shares, and those of the lowest frequencies, depend on the mesh. The four-phonon rates are sampled at random, so the lifetime and share of a mode that is scattered mostly that way can be far off.", "Tunnelling between branches is in the conductivity, and is left out of the shares of the heat and of the medians.", "An element's sites are numbered in the order in which the structure lists them.", "Wavevectors q are in the reciprocal axes of the conventional cell.", "The remaining notes are on the crystal's structure and ground state.", "In a wide-gap oxide of Ti, V, Nb, Ta, Mo or W, the gap in r²SCAN is typically 0 to 15% below the measured edge of absorption, by our tests."], "caution": "Some of these results are doubtful; see the notes after them.", "values": {"conductivity_W_per_m_K": 1.5, "conductivity_by_axis_W_per_m_K": {"a": 1.4, "b": 1.5, "c": 1.5}, "principal_conductivities_W_per_m_K": [1.4, 1.5, 1.7], "isotopically_pure_conductivity_W_per_m_K": 1.5, "conductivity_in_100_nm_grains_W_per_m_K": 1.5, "conductivity_by_axis_within_one_100_nm_grain_W_per_m_K": {"a": 1.4, "b": 1.4, "c": 1.4}, "frequency_below_which_heat_is_carried_in_100_nm_grains_cm-1": {"50%": 63, "90%": 413}, "percent_of_heat_by_the_lowest_three_branches_in_100_nm_grains": 60, "lattice_thermal_diffusivity_mm2_per_s": 0.52, "isochoric_heat_capacity_MJ_per_m3_K": 2.95, "heat_carriers": {"median_free_path_nm": 4.7, "median_speed_km_per_s": 2.7, "median_lifetime_ps": 1.6, "percent_of_heat_capacity_that_carries_half_the_heat": 0.7}, "frequency_below_which_heat_is_carried_cm-1": {"50%": 59, "90%": 395}, "percent_of_heat_by_frequency_cm-1": {"0 to 100": 68, "100 to 200": 12, "200 to 300": 6, "300 to 400": 5, "400 to 500": 4, "500 to 600": 1, "600 to 700": 2, "over 700": 3}, "percent_of_heat_by_branch": {"1": 23, "2": 21, "3": 19, "4": 2, "5": 1, "6": 1, "7 to 96": 33}, "modes_that_carry_the_most_heat": [{"branch": 3, "at": "q = (0, 0, 1/5)", "equivalent_wavevectors": 2, "frequency_cm-1": 57, "speed_km_per_s": 5.3, "lifetime_ps": 4.6, "percent_of_heat": 4.1}, {"branch": 3, "at": "q = (1/7, 0, −1/5)", "equivalent_wavevectors": 2, "frequency_cm-1": 50, "speed_km_per_s": 5.3, "lifetime_ps": 3.1, "percent_of_heat": 2.7}, {"branch": 1, "at": "q = (0, 0, 1/5)", "equivalent_wavevectors": 2, "frequency_cm-1": 31, "speed_km_per_s": 3.1, "lifetime_ps": 8.0, "percent_of_heat": 2.5}, {"branch": 1, "at": "q = (0, 1/5, 0)", "equivalent_wavevectors": 2, "frequency_cm-1": 20, "speed_km_per_s": 2.7, "lifetime_ps": 12, "percent_of_heat": 2.2}, {"branch": 3, "at": "q = (0, 1/5, 0)", "equivalent_wavevectors": 2, "frequency_cm-1": 49, "speed_km_per_s": 6.1, "lifetime_ps": 2.2, "percent_of_heat": 2.1}, {"branch": 1, "at": "q = (0, 1/5, 1/5)", "equivalent_wavevectors": 4, "frequency_cm-1": 41, "speed_km_per_s": 3.4, "lifetime_ps": 3.7, "percent_of_heat": 2.1}, {"branch": 3, "at": "q = (0, 1/5, 1/5)", "equivalent_wavevectors": 4, "frequency_cm-1": 71, "speed_km_per_s": 4.7, "lifetime_ps": 1.9, "percent_of_heat": 2.0}, {"branch": 2, "at": "q = (0, 1/5, 0)", "equivalent_wavevectors": 2, "frequency_cm-1": 27, "speed_km_per_s": 3.4, "lifetime_ps": 6.2, "percent_of_heat": 1.9}], "heat_capacity_weighted_anharmonic_linewidth_percent_of_frequency": 7.3, "cubic_forces_at_classical_thermal_displacements_percent_of_harmonic": 21, "four_phonon_percent_of_heat_carrying_phonons_scattering": 19, "tunnelling_percent_of_conductivity": 52}, "structure": {"cell": {"a": 6.793, "b": 8.91, "c": 7.529, "beta": 115.27}, "sites": [["Na", "4e", 0.2406, 0.0813, 0.2056], ["Ge", "4e", 0.2458, 0.0634, 0.7478], ["Nb", "4e", 0.2596, 0.7389, 0.9797], ["O", "4e", 0.0459, 0.1805, 0.5816], ["O", "4e", 0.1517, 0.5494, 0.3862], ["O", "4e", 0.2533, 0.6784, 0.7475], ["O", "4e", 0.3619, 0.5467, 0.125], ["O", "4e", 0.4367, 0.189, 0.9094]], "relaxed_in": "r²SCAN", "starting_structure": "a measured one from the Crystallography Open Database"}, "ground_state": {"method": "r²SCAN", "program": "dft", "energy_above_hull_meV_per_atom": 0, "magnetic_order": "none"}, "notes_on_the_results": {"notes": ["The direction of the lowest principal value lies 24° from a.", "The conductivity would be 12% higher without four-phonon scattering, and unchanged in the relaxation-time approximation.", "Our own correction for the longest sound waves, which phono3py's mesh samples poorly, gives 8% of the conductivity.", "The grains' walls are taken to scatter every phonon. The conductivity in grains includes 0.79 W/(m K) of tunnelling, which was calculated again with the walls' scattering added to the modes' widths. The values by axis within one grain include tunnelling.", "Tunnelling isn't calculated again for the mean values without four-phonon scattering and with one isotope of each element, but is held at 0.79 W/(m K).", "By the fitted force constants, the lowest optical mode at Γ is 70 cm⁻¹, with 66% of its kinetic energy on O (24% on O5 and 18% on O1) and 24% on Ge; and the lowest mode of the waves that double the cell, at q = (0, 1/2, 0), is 50 cm⁻¹, moving the atoms mostly along c, with 37% of its kinetic energy on Nb, 28% on O, 21% on Ge and 15% on Na. A mode can be low because its atoms are heavy, so these shares needn't show which atom is held most loosely.", "At 600 K its phonons are strongly damped. Heat then also shifts their frequencies, which is left out, and can change the value by a third or more.", "A separate calculation of its harmonic spectrum, by frozen waves, found no imaginary mode at its own wavevectors."]}, "run_times": {"this_property": ["Drawing of randomly displaced supercells: 5 s on 4 vCPUs (AMD EPYC).", "r²SCAN single point, 66 runs: from 8 s (96 atoms, 4 k-points) to 60 s (160 atoms, 4 k-points) on 16 vCPUs, summing to 25 min.", "r²SCAN single point, 8 runs: from 22 s (96 atoms, 2 k-points) to 27 s (128 atoms, 1 k-point) on 4 vCPUs, summing to 3.3 min.", "r²SCAN DFPT permittivity and Born charges with their ground state (32 atoms, 24 k-points, further k-points of its own for the field's response): 41 s on 16 vCPUs (AMD EPYC).", "phono3py and FourPhonon, phonon Boltzmann transport with three-phonon scattering and randomly sampled four-phonon processes, after a fit of force constants to given forces (32 atoms, 175 three-phonon q-points): 11 min on 16 vCPUs (AMD EPYC).", "Together these used 10 vCPU-hours."]}}